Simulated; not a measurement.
{"formula": "Mn2VGa", "space_group": "Fm-3m", "property": "relaxed structure and ground state", "method": {"name": "LAK", "program": "VASP 6.6.1", "in_general": "The crystal is relaxed with density functional theory in VASP, a plane-wave PAW code, using LAK, a meta-GGA functional, with spin. DFT starts from a learned potential's guess (PET-MAD or PET-OMat) where that lies near the starting structure, and from the starting structure too where the guess goes far. A few collinear magnetic orders are tried wherever a moment survives, and the relaxation keeps the starting symmetry unless such an order lowers it. All this is at 0 K, for perfectly ordered crystals, without zero-point energy, spin–orbit coupling, a Hubbard U or long-range dispersion forces. VASP gives the energies, forces and stresses, and our own optimiser moves the atoms and the cell, with the stress corrected for the finite cutoff."}, "structure": {"cell": {"a": 6.203}, "sites": [["Mn", "8c", 0.25, 0.25, 0.25], ["V", "4a", 0, 0, 0], ["Ga", "4b", 0.5, 0.5, 0.5]], "relaxed_in": "LAK", "starting_structure": "a calculated one from the Materials Project", "before_relaxation": {"space_group": "Fm-3m", "cell": {"a": 6.058}, "sites": [["Mn", "8c", 0.25, 0.25, 0.25], ["V", "4a", 0, 0, 0], ["Ga", "4b", 0.5, 0.5, 0.5]]}}, "values": {"volume_Å3_per_atom": 14.92, "density_g_per_cm3": 6.42, "formation_energy_eV_per_atom": -0.294, "band_gap_eV": 0.0, "magnetic_order": "ferrimagnetic", "net_spin_moment_μB_per_formula_unit": 4.77, "largest_atomic_spin_moment_μB": 3.67}, "notes_on_the_results": {"notes": ["Relaxed Mn₂VGa: space group Fm-3m, 4 atoms in the primitive cell, 14.92 Å³ per atom, 6.42 g/cm³", "Neighbours: Mn has 4 Ga at 2.69 Å, 4 V at 2.69 Å and 6 Mn at 3.10 Å. V has 8 Mn at 2.69 Å and 6 Ga at 3.10 Å. Ga has 8 Mn at 2.69 Å and 6 V at 3.10 Å.", "Formation energy: −0.294 eV per atom, from antiferromagnetic δ-Mn (space group Im-3m, not its usual form), bcc V (space group Im-3m, antiferromagnetic in LAK, unlike the real metal) and α-Ga (space group Cmce).", "Magnetism: ferrimagnetic, with a net moment of 4.77 μB per formula unit (μ₀M = 0.932 T). Spins are opposed in all of the Mn–V pairs at 2.69 Å and in none of the Mn–Mn pairs at 3.10 Å. The moments within atomic spheres, whose radii are about 0.4 of each atom's shortest bond and so grow with it, are Mn 3.67, V −2.22, Ga −0.03 μB.", "This is the lowest state found from eight collinear starts. On the structure relaxed from parallel spins, rougher runs with fewer k-points give the states these energies in meV per Mn or V atom, by the share of pairs that are opposed: this order (all of Mn–V at 2.69 Å and none of Mn–Mn at 3.10 Å), 0; 3/4 of Mn–V at 2.69 Å and half of Mn–Mn at 3.10 Å (1.3 μB on V), +207; half of Mn–V at 2.69 Å and half of Mn–Mn at 3.10 Å, +337. Some spins of a parallel start turned over by themselves, so there is no relaxed parallel state to compare with. The list leaves out further states, from +364 up.", "Band gap (LAK): none, so it is a metal. The density of states at the Fermi level, averaged over about 0.1 eV, is 0.52 per eV per atom. Its spin polarisation is 18%, in favour of the minority spin."]}, "run_times": {"this_calculation": ["VASP, LAK single point, 11 runs (spin-polarised, light settings): from 45 s (4 atoms, 5×5×5 k-mesh) to 13 min (8 atoms, 216 k-points) on 4 vCPUs (Intel Xeon), summing to 55 min.", "The learned potential PET-OMat, finite-difference Hessian to precondition DFT's relaxation, 6 runs: from 10 s (4 atoms) to 13 s (8 atoms) on 4 vCPUs (Intel Xeon), summing to 68 s.", "VASP, LAK relaxation, 2 runs (4 atoms, spin-polarised): 4.0 min (7×7×7 k-mesh, 3 steps) and 9.4 min (432 k-points, 5 steps) on 4 vCPUs (Intel Xeon).", "VASP, LAK relaxation, 4 runs (spin-polarised): from 5.2 min (4 atoms, 12×12×12 k-mesh, 3 steps) to 32 min (8 atoms, 392 k-points, 4 steps) on 16 vCPUs, summing to 73 min.", "VASP, LAK single point with band energies (4 atoms, 12×12×12 k-mesh, bands at 72 k-points, spin-polarised): 2.9 min on 16 vCPUs (Intel Xeon).", "Together these used 25 vCPU-hours."]}}